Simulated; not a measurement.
{"title": "The resistivity that dilute Mg adds to Nb", "method": "Plane-wave PAW DFT in our DFT code, at 570 eV with a Fermi–Dirac smearing of 0.1 eV. In a small cell of 64 sites, r²SCAN relaxed each defect from one or more shaken starts with no symmetry, and the lowest end was searched for lower electronic and magnetic states in each functional but LAK, which is run without spin, and only where r²SCAN finds no moment. A moment that gains under 0.01 eV is dropped. That form, and up to two within 0.2 eV of it, were then relaxed with their symmetry held in a large cell of 216 sites at the crystal's own lattice, which chose between them. The resistivity is that of a lone defect in the infinite metal, to all orders in the large cell's self-consistent potential (on 4×4×4 k-points), and is averaged over its equivalent sites and orientations. One at.% is one defect for each 100 of the crystal's atoms. PBEsol, RPBE and LAK take the same structure, scaled to their own volume of the crystal. It's the cold, dilute limit, with no phonons, clusters or Kondo effect, and with no spin–orbit coupling unless that is named.", "our tests": "In our r²SCAN tests on about ten symmetric defects in six good metals, a denser mesh or a smearing of 0.04 eV changed the resistivity by at most 2%, and a cell of half the size by at most 4% (or 5% for one very weak scatterer). On 28 impurities' places, about twice as many fresh starts of the same kinds found nothing lower by more than about 0.01 eV, but other kinds of start often did. The functionals' spread is no bound on the error. Where H, B, C, N, O, F, P, S, Cl or Ar stands for a host atom, it was also searched from farther off that site. That found a lower form or pair at about one site in five, as their records say. Other guests had that search only in a few roomy hosts. About 600 of the searched sites also had a wider search in VASP, which led to a still lower form or pair at about 4% of them, so some of the rest probably have one too.", "lab check": "This method passed its lab check on elemental metals. The main method differed from the measured residual resistivities of 67 solutes and vacancies, in 12 elemental metals, by 30% on average, where our limit for passing is 35%. The 6 vacancies were off by a factor of 1.6 on average (5 too high), and the 12 solutes in cobalt by a factor of 1.6 on average (11 too low). The worst was a magnetic solute, too low by a factor of 4.9 in r²SCAN, but within a quarter in three other functionals. The main method differed from 6 less certain values, among them Ru's only two, by a factor of 2.3 on average. We found no measurement for Rh, Ir or a compound.", "host": {"formula": "Nb", "structure": "bcc", "space group": "Im-3m (229)", "a, b and c in r²SCAN, Å": [3.304, 3.304, 3.304]}, "defects": [{"defect": "Mg on the Nb site", "the added resistivity in the dilute limit, in µΩ·cm per at.%, as a mean over directions": {"r²SCAN": 4.47, "PBEsol": 4.34, "RPBE": 4.47, "LAK": 4.76}, "the methods' range, as % of their mean": 9, "that resistivity from the small cell, in r²SCAN": {"relaxed": 4.47, "with the host's atoms left on their sites": 3.91}, "the relaxed defect, in r²SCAN": {"nearest atoms' distances from it, Å (and those of their sites in the perfect crystal)": ["8 Nb at 2.93 (2.86)", "6 Nb at 3.29 (3.30)"], "largest move of a host atom, Å": 0.07, "swelling of the crystal at a fixed number of sites, Å³, from the stress": 1.7, "Bader charge, e": 1.5}, "search": {"starts": 1}}], "series": ["The resistivity of Mg in place of an atom in conductors for wiring", "The resistivity of foreign atoms on the Nb site of Nb"], "structures, in r²SCAN": {"crystal": {"primitive vectors, Å": [[-1.6522, 1.6522, 1.6522], [1.6522, -1.6522, 1.6522], [1.6522, 1.6522, -1.6522]], "atoms, Å": ["Nb 0 0 0"], "supercell, in primitive vectors": [[6, 0, 0], [0, 6, 0], [0, 0, 6]]}, "Mg on the Nb site": {"place in the crystal, Å": [0.0, 0.0, 0.0], "nearest atoms, from there": ["Mg 0 0 0", "Nb 1.692 1.692 -1.692", "Nb -1.692 -1.692 1.692", "Nb 1.692 -1.692 1.692", "Nb -1.692 1.692 -1.692", "Nb -1.692 1.692 1.692", "Nb 1.692 1.692 1.692", "Nb 1.692 -1.692 -1.692", "Nb -1.692 -1.692 -1.692", "Nb 3.294 0 0", "Nb -3.294 0 0", "Nb 0 3.294 0", "Nb 0 0 3.294", "Nb 0 -3.294 0", "Nb 0 0 -3.294", "Nb 0 -3.308 3.308", "Nb 0 3.308 -3.308", "Nb -3.308 0 3.308", "Nb 3.308 3.308 0", "Nb 3.308 0 3.308", "Nb -3.308 3.308 0", "Nb 0 3.308 3.308", "Nb 0 -3.308 -3.308", "Nb 3.308 0 -3.308", "Nb 3.308 -3.308 0", "Nb -3.308 0 -3.308", "Nb -3.308 -3.308 0"]}}, "run_times": ["r²SCAN relaxation of the perfect crystal in our DFT code (1 atoms): 4 s on 8 vCPUs (AMD EPYC).", "r²SCAN relaxations from several starts, without symmetry, in our DFT code (64 atoms): 435 s on 16 vCPUs (AMD EPYC).", "r²SCAN search for lower electronic states in our DFT code (64 atoms): 1,503 s on 16 vCPUs (Intel Xeon 6975P-C).", "PBEsol stresses of the perfect crystal, for its volume, in our DFT code (1 atoms): 7 s on 8 vCPUs (AMD EPYC).", "PBEsol search for lower electronic states in our DFT code (64 atoms): 167 s on 16 vCPUs (AMD EPYC).", "RPBE stresses of the perfect crystal, for its volume, in our DFT code (1 atoms): 7 s on 8 vCPUs (AMD EPYC).", "RPBE search for lower electronic states in our DFT code (64 atoms): 935 s on 16 vCPUs (Intel Xeon Platinum 8488C).", "r²SCAN relaxation in our DFT code (216 atoms): 243 s on 16 vCPUs (Intel Xeon 6975P-C).", "r²SCAN residual resistivity in our DFT code, 3 runs (64 to 216 atoms): 102 to 759 s each on 16 vCPUs (AMD EPYC 9755, Intel Xeon 6975P-C).", "PBEsol residual resistivity in our DFT code (216 atoms): 707 s on 16 vCPUs (Intel Xeon 6975P-C).", "RPBE residual resistivity in our DFT code (216 atoms): 636 s on 16 vCPUs (Intel Xeon 6975P-C).", "LAK stresses of the perfect crystal, for its volume, in our DFT code (1 atoms): 10 s on 8 vCPUs (AMD EPYC).", "LAK residual resistivity in our DFT code (216 atoms): 1,005 s on 16 vCPUs (AMD EPYC 9755).", "r²SCAN single point on the perfect supercell in our DFT code, 2 runs (64 to 216 atoms): 40 to 60 s each on 16 vCPUs (AMD EPYC, Intel Xeon).", "PBEsol single point on the perfect supercell in our DFT code (216 atoms): 57 s on 16 vCPUs (AMD EPYC).", "RPBE single point on the perfect supercell in our DFT code (216 atoms): 57 s on 16 vCPUs (AMD EPYC).", "r²SCAN stresses of the perfect crystal, for its volume, in our DFT code (1 atoms): 8 s on 8 vCPUs (AMD EPYC)."]}